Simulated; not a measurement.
{"formula": "Sr4SbAsO", "space_group": "I4mm", "property": "lattice thermal conductivity", "of": {"temperature_K": 600}, "method": {"name": "the phonons' Boltzmann equation with three-phonon, four-phonon and isotope scattering, and wave-like tunnelling between branches, on forces from r²SCAN+rVV10", "program": "The DFT code, phono3py 4.13 and FourPhonon 1.3, with our own scripts for the force constants", "known_error": "In our test of r²SCAN near 300 K on 7 crystals with such strongly damped phonons, it was typically a factor of 1.4 from the measured value, and mostly too low."}, "notes": ["Sb and As are ordered here on sites with like surroundings, over which a real sample may mix them at random. The conductivity is the ordered model's. Scattering by disorder is left out, so the disordered alloy's may be several times lower, above all where it mixes unlike masses.", "The conductivity is a mean over directions, for the perfect lattice as it is at 0 K, whether or not that survives to this temperature.", "The force constants were fitted to the forces in 148 randomly displaced supercells, with Born charges found by perturbation theory with r²SCAN.", "The strongest bonds set the cubic forces' share, which says little of a loosely held atom.", "The carriers' medians are weighted by the heat that each mode carries, and that of the free path needn't be the product of the other two. These medians follow whichever modes still carry the heat, so more scattering can raise them.", "Branches are counted from the lowest at each wavevector.", "The phonons' mesh has 2,250 wavevectors, and a listed mode's share of the heat is that of all its equivalent wavevectors together. The modes nearest Γ also stand for the longer waves that the mesh misses, so their shares, and those of the lowest frequencies, depend on the mesh. The four-phonon rates are sampled at random, so the lifetime and share of a mode that is scattered mostly that way can be far off.", "Tunnelling between branches is in the conductivity, and is left out of the shares of the heat and of the medians.", "An element's sites are numbered in the order in which the structure lists them.", "Wavevectors q are in the reciprocal axes of the conventional cell.", "The values leave out spin–orbit coupling.", "The remaining notes are on the crystal's structure and ground state.", "The gap in r²SCAN+rVV10 is typically 20 to 30% too narrow, by our tests.", "With spin–orbit coupling a gap in r²SCAN+rVV10 is usually too narrow, so it needn't be nearer the real one than the gap without."], "caution": "Some of these results are doubtful; see the notes after them.", "values": {"conductivity_W_per_m_K": 1.0, "conductivity_by_axis_W_per_m_K": {"a": 1.1, "b": 1.1, "c": 0.84}, "isotopically_pure_conductivity_W_per_m_K": 1.0, "conductivity_in_100_nm_grains_W_per_m_K": 0.87, "conductivity_by_axis_within_one_100_nm_grain_W_per_m_K": {"a": 0.99, "b": 0.99, "c": 0.63}, "frequency_below_which_heat_is_carried_in_100_nm_grains_cm-1": {"50%": 53, "90%": 223}, "percent_of_heat_by_the_lowest_three_branches_in_100_nm_grains": 56, "lattice_thermal_diffusivity_mm2_per_s": 0.74, "isochoric_heat_capacity_MJ_per_m3_K": 1.41, "heat_carriers": {"median_free_path_nm": 12, "median_speed_km_per_s": 2.4, "median_lifetime_ps": 4.2, "percent_of_heat_capacity_that_carries_half_the_heat": 0.89}, "frequency_below_which_heat_is_carried_cm-1": {"50%": 41, "90%": 202}, "percent_of_heat_by_frequency_cm-1": {"0 to 50": 58, "50 to 100": 19, "100 to 150": 8, "150 to 200": 5, "200 to 250": 3, "250 to 300": 1, "300 to 350": 1, "350 to 400": 5, "over 400": 1}, "percent_of_heat_by_branch": {"1": 21, "2": 19, "3": 24, "4": 2, "5": 4, "6": 2, "7 to 21": 27}, "modes_that_carry_the_most_heat": [{"branch": 3, "at": "q = (1/15, 0, 1/5)", "equivalent_wavevectors": 8, "frequency_cm-1": 26, "speed_km_per_s": 4.2, "lifetime_ps": 16, "percent_of_heat": 3.9}, {"branch": 3, "at": "q = (1/15, 0, 0)", "equivalent_wavevectors": 4, "frequency_cm-1": 21, "speed_km_per_s": 4.4, "lifetime_ps": 20, "percent_of_heat": 3.4}, {"branch": 1, "at": "q = (1/15, 0, 0)", "equivalent_wavevectors": 4, "frequency_cm-1": 11, "speed_km_per_s": 2.5, "lifetime_ps": 63, "percent_of_heat": 3.4}, {"branch": 3, "at": "q = (0, 0, 1/5)", "equivalent_wavevectors": 2, "frequency_cm-1": 16, "speed_km_per_s": 4.2, "lifetime_ps": 42, "percent_of_heat": 2.4}, {"branch": 1, "at": "q = (0, 0, 1/5)", "equivalent_wavevectors": 2, "frequency_cm-1": 10, "speed_km_per_s": 2.4, "lifetime_ps": 95, "percent_of_heat": 1.9}, {"branch": 2, "at": "q = (0, 0, 1/5)", "equivalent_wavevectors": 2, "frequency_cm-1": 10, "speed_km_per_s": 2.4, "lifetime_ps": 95, "percent_of_heat": 1.9}, {"branch": 3, "at": "q = (1/15, 1/15, 1/5)", "equivalent_wavevectors": 8, "frequency_cm-1": 32, "speed_km_per_s": 4.1, "lifetime_ps": 8.7, "percent_of_heat": 1.8}, {"branch": 2, "at": "q = (1/15, 0, 1/5)", "equivalent_wavevectors": 8, "frequency_cm-1": 16, "speed_km_per_s": 2.6, "lifetime_ps": 18, "percent_of_heat": 1.6}], "heat_capacity_weighted_anharmonic_linewidth_percent_of_frequency": 7.2, "that_linewidth_without_four_phonon_scattering_percent": 4.6, "cubic_forces_at_classical_thermal_displacements_percent_of_harmonic": 24, "four_phonon_percent_of_heat_carrying_phonons_scattering": 18, "tunnelling_percent_of_conductivity": 16}, "structure": {"cell": {"a": 4.871, "c": 17.063}, "sites": [["Sr", "2a", 0, 0, 0], ["Sr", "2a", 0, 0, 0.3498], ["Sr", "4b", 0, 0.5, 0.1608], ["Sb", "2a", 0, 0, 0.8039], ["As", "2a", 0, 0, 0.5317], ["O", "2a", 0, 0, 0.1465]], "relaxed_in": "r²SCAN+rVV10", "starting_structure": "a calculated one, made by putting other elements into a structure from the Materials Project or the Crystallography Open Database and relaxing it with the learned potential PET-OMat"}, "ground_state": {"method": "r²SCAN+rVV10", "program": "dft", "energy_above_hull_meV_per_atom": 0, "magnetic_order": "none"}, "notes_on_the_results": {"notes": ["The conductivity would be 26% higher without four-phonon scattering, and 3% lower in the relaxation-time approximation.", "Our own correction for the longest sound waves, which phono3py's mesh samples poorly, gives 9% of the conductivity.", "The grains' walls are taken to scatter every phonon. The conductivity in grains includes 0.17 W/(m K) of tunnelling, which was calculated again with the walls' scattering added to the modes' widths. The values by axis within one grain include tunnelling.", "Tunnelling isn't calculated again for the mean values without four-phonon scattering and with one isotope of each element, but is held at 0.17 W/(m K).", "By the fitted force constants, the lowest optical mode at Γ is 72 cm⁻¹, moving the atoms mostly perpendicular to c, with 80% of its kinetic energy on Sr (73% on Sr1) and 17% on Sb; and the lowest mode of the waves that double the cell, at the zone-boundary point q = (0, 0, 1), is 38 cm⁻¹, moving the atoms mostly perpendicular to c, with 57% of its kinetic energy on Sr (44% on Sr3), 25% on Sb and 15% on As. Under 40 cm⁻¹ the fit can be off by tens of cm⁻¹, and can hide a weak instability. A mode can be low because its atoms are heavy, so these shares needn't show which atom is held most loosely.", "At 600 K its phonons are strongly damped. Heat then also shifts their frequencies, which is left out, and can change the value by a third or more.", "A separate calculation of its harmonic spectrum, by frozen waves, found no imaginary mode at its own wavevectors."]}, "run_times": {"this_property": ["Drawing of randomly displaced supercells: 1 s on 4 vCPUs (AMD EPYC).", "r²SCAN+rVV10 single point, 120 runs: from 8 s (28 atoms, 2×2×2 k-mesh) to 38 s (35 atoms, 3×3×3 k-mesh) on 16 vCPUs, summing to 26 min.", "r²SCAN+rVV10 single point, 32 runs (21 atoms, 12 k-points): 19 to 31 s each on 4 vCPUs (AMD EPYC), summing to 12 min.", "r²SCAN DFPT permittivity and Born charges with their ground state (7 atoms, 72 k-points, 486-point k-mesh for the density and further k-points of its own for the field's response): 2.5 min on 4 vCPUs (AMD EPYC).", "phono3py and FourPhonon, phonon Boltzmann transport with three-phonon scattering and randomly sampled four-phonon processes, after a fit of force constants to given forces (7 atoms, 2,250 three-phonon q-points): 3.4 min on 16 vCPUs (Intel Xeon).", "Together these used 8.8 vCPU-hours."]}}